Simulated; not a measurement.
{"material": "amorphous SiO₂/largely crystalline HfO₂ with an oxide layer of 75% Sn and 25% Na", "family": "dipole layers between amorphous silica and largely crystalline hafnia", "design": {"dopant": "Na", "codopant": "Sn", "share": 75}, "added_cations_1e14_per_cm2": {"Na": 1.81, "Sn": 5.44}, "method": "Learned potentials made this structure. NEP89 quenched the two films, and PET-MAD relaxed them, and then, with every mass set to 25 u, melted the middle of the stack at 5000 K, held it at 3200 K for 4.5 ps, cooled it to 1400 K in 9 ps and then to 100 K, and relaxed it. r²SCAN at 500 eV (PAW, Γ point, dipole correction) then relaxed it for up to 12 steps, towards 0.12 eV/Å. Atoms tagged 0 stayed where the potentials put them, and those tagged 2 moved as one body. The undoped stacks' and crystalline oxides' values were calculated beforehand in the DFT code, with the same PAW files. A threshold shift is the vacuum step of a blank, which is the same stack with a layer of HfO₂, less this stack's.", "check_against_measurements": "This method missed its check: for six elements, differences between mean shifts were 0.32 V off, where 0.25 was allowed and predicting no change gives 0.44. That supports a large change's direction, and not its size. The other quantities are unchecked. No measured shift was compared for Na. No measured shift was compared for Sn.", "limits": "There is no silicon channel, gate metal or fixed charge, and the layer was put at the interface by hand. The potentials have no explicit long-range electrostatics. PET-MAD's energies favour large dipoles more than r²SCAN's do, so it probably exaggerates differences between layers. The slab's free faces can set its gap. The melt's height is fixed by an assumed volume for each oxide, which the added thickness mostly repeats.", "note": "This is one small glass. Its step scatters from glass to glass by 0.6 to 1.2 V, depending on the layer, so only the mean of many is a prediction. A state's shares are as the DFT code divides it among the atoms, and another division would give other shares.", "zero_of_the_shifts": "The blank only adds HfO₂ to HfO₂, which should shift nothing, yet its vacuum step lies 0.26 ± 0.05 V from that of the stack with no layer, for an unknown cause. So the zero of these shifts is unsure by about that much, and those from the blank were mostly more negative than the measured ones.", "threshold_shift_of_all_cells_V": {"mean": -0.454, "standard_error": 0.077, "cells": 123, "mean_from_the_stack_with_no_layer": -0.196}, "r2SCAN": {"vacuum_step_hafnia_less_silica_eV": -0.83, "slab_gap_eV": 3.146, "highest_filled_state_shares": {"O": 0.94, "Si": 0.0, "Hf": 0.05, "Sn": 0.0, "Na": 0.0}, "lowest_empty_state_shares": {"O": 0.59, "Si": 0.04, "Hf": 0.03, "Sn": 0.33, "Na": 0.01}, "threshold_shift_V": 0.282, "largest_force_left_eV_per_angstrom": 0.09, "dopants": {"Na": {"effective_coordination_number": 5.15, "oxygen_bond_angstrom": 2.496, "share_of_its_oxygens_on_Si": 0.64, "share_of_its_oxygens_on_Hf": 0.45}, "Sn": {"effective_coordination_number": 5.14, "oxygen_bond_angstrom": 2.036, "share_of_its_oxygens_on_Si": 0.46, "share_of_its_oxygens_on_Hf": 0.46}}, "Si_O_Si_bridges": 41, "oxygens_on_one_Si": 14, "O_O_bonds": 0}, "structure_from_the_learned_potentials": {"cell_angstrom": [10.5, 10.5, 29.0], "elements": "O O Si Si O O O O O Si O O O Si Si Si O O Si O Si O O Si O Si O Si O O O O O O O Si Si O Si O Si Si Si O O O Si Si O Si O O O O Si O O Si O O O O O O Si O O O O O Si O Hf O O O O Hf Hf Hf O O O O O Hf O Hf O Hf O O O O Hf Hf O O Hf O O O Hf Hf Hf O O O O Hf O O Hf O O Hf Hf O O O O O O O O Hf O Hf O O O O Hf O O O Hf Hf O Hf O O Hf O Sn O Na O O O O Sn O O O Sn Na Sn Sn O O O O O Sn", "tags": "010111000101001111101011001110110110000000100001010000011011101101010011221212221111212121112222121211121222112221121122122111121112122122211212111111111111111111111", "positions_angstrom": [[4.548, 9.423, 6.24], [9.852, 3.456, 9.321], [1.286, 8.733, 8.849], [0.606, 2.493, 9.757], [1.754, 1.735, 14.538], [1.675, 7.13, 13.958], [8.358, 1.677, 8.41], [8.595, 7.397, 7.704], [8.01, 4.345, 7.515], [4.617, 5.583, 10.037], [7.079, 8.586, 5.75], [0.361, 1.358, 10.915], [4.397, 6.359, 8.627], [4.321, 5.8, 7.13], [2.993, 7.014, 14.912], [1.688, 0.148, 14.391], [8.872, 8.75, 9.839], [7.284, 4.926, 12.161], [7.408, 6.238, 11.269], [0.946, 1.65, 8.392], [9.304, 7.337, 9.159], [2.76, 8.645, 8.162], [6.018, 1.562, 9.657], [4.454, 9.446, 14.362], [8.089, 6.135, 5.524], [7.242, 4.876, 6.171], [7.789, 7.685, 11.997], [4.551, 2.403, 9.667], [0.44, 10.168, 15.312], [6.336, 0.711, 5.268], [4.053, 7.905, 14.012], [3.217, 5.719, 10.893], [6.229, 2.314, 7.308], [7.959, 3.608, 16.025], [0.782, 5.368, 12.015], [0.662, 1.818, 6.781], [0.393, 9.435, 6.174], [3.767, 2.085, 8.242], [6.037, 2.273, 5.71], [2.039, 2.406, 6.206], [8.977, 3.139, 7.979], [6.831, 1.205, 8.308], [0.569, 10.35, 11.493], [0.237, 0.528, 5.875], [6.647, 10.227, 7.687], [4.456, 2.57, 5.569], [3.451, 2.866, 6.825], [8.306, 9.099, 11.329], [1.895, 8.942, 5.732], [2.103, 4.596, 11.475], [9.952, 2.892, 6.696], [6.951, 3.549, 5.198], [3.434, 4.455, 7.107], [9.718, 8.455, 5.581], [8.378, 7.651, 6.116], [4.864, 3.989, 9.782], [1.76, 3.529, 10.259], [3.227, 8.516, 6.588], [7.135, 10.181, 11.268], [9.04, 5.245, 17.84], [1.55, 10.233, 12.798], [3.613, 6.975, 6.26], [4.137, 1.722, 11.081], [5.882, 6.376, 10.646], [6.135, 9.835, 6.19], [8.569, 6.182, 10.062], [0.512, 7.299, 9.026], [9.667, 9.712, 12.022], [0.296, 9.447, 7.787], [5.799, 5.492, 6.564], [6.81, 8.953, 16.43], [1.343, 9.438, 10.332], [1.545, 0.119, 22.272], [5.379, 8.873, 21.793], [9.309, 7.05, 19.995], [0.176, 0.123, 23.745], [9.262, 3.602, 19.734], [9.382, 1.868, 23.372], [1.544, 7.119, 22.271], [9.382, 8.867, 23.375], [1.09, 4.287, 15.021], [1.274, 1.95, 18.046], [3.735, 1.349, 18.811], [3.564, 5.497, 14.952], [5.425, 7.122, 23.751], [5.315, 8.675, 19.69], [8.236, 0.118, 23.8], [10.287, 5.41, 19.6], [2.656, 1.869, 21.988], [10.282, 8.725, 19.747], [1.284, 3.529, 20.145], [3.573, 9.097, 18.662], [0.177, 7.122, 23.745], [8.236, 3.619, 23.799], [4.129, 8.868, 23.376], [6.793, 7.119, 22.277], [8.92, 5.142, 14.171], [0.129, 5.375, 21.788], [5.336, 2.03, 19.713], [7.904, 1.869, 21.989], [9.001, 8.949, 18.19], [4.046, 7.021, 19.854], [7.899, 3.48, 18.123], [1.544, 3.619, 22.271], [2.288, 0.113, 18.355], [8.236, 7.118, 23.802], [5.425, 0.121, 23.75], [7.905, 5.37, 21.988], [3.929, 5.551, 17.902], [10.408, 1.918, 19.649], [7.907, 8.868, 21.989], [5.425, 3.621, 23.751], [4.128, 5.368, 23.377], [9.121, 1.739, 17.968], [2.836, 3.811, 12.652], [4.129, 1.868, 23.378], [2.552, 3.675, 18.435], [0.986, 8.905, 17.92], [0.13, 8.873, 21.788], [5.378, 5.374, 21.794], [1.331, 7.26, 20.068], [0.176, 3.62, 23.743], [2.984, 3.62, 23.799], [4.076, 3.729, 19.756], [6.268, 4.761, 17.818], [2.836, 3.417, 14.581], [3.407, 3.33, 16.632], [6.794, 0.118, 22.278], [6.361, 0.099, 20.127], [4.82, 10.214, 13.018], [6.584, 1.831, 18.168], [2.984, 0.119, 23.8], [2.604, 7.147, 18.382], [0.129, 1.874, 21.786], [2.658, 8.869, 21.985], [1.339, 0.114, 20.072], [9.381, 5.369, 23.373], [6.793, 3.619, 22.277], [5.378, 1.874, 21.793], [5.321, 5.403, 19.586], [9.232, 0.169, 20.006], [2.983, 7.119, 23.798], [7.873, 0.182, 18.491], [2.656, 5.369, 21.987], [9.934, 8.868, 16.411], [6.445, 5.529, 15.046], [2.668, 7.879, 11.978], [7.062, 2.177, 12.924], [3.092, 10.088, 15.019], [8.096, 9.972, 16.2], [9.912, 7.059, 15.602], [8.28, 5.776, 16.022], [5.074, 3.346, 14.667], [6.509, 7.102, 20.083], [6.614, 3.678, 20.111], [0.284, 5.714, 13.955], [10.255, 2.435, 15.863], [5.843, 1.005, 11.959], [6.954, 3.913, 13.893], [5.645, 9.412, 15.427], [1.383, 5.374, 18.28], [6.287, 9.31, 17.954], [2.773, 7.537, 16.397], [7.29, 7.454, 16.466], [4.972, 4.718, 16.248]]}, "structure_after_r2SCAN": {"cell_angstrom": [10.5, 10.5, 29.0], "elements": "O O Si Si O O O O O Si O O O Si Si Si O O Si O Si O O Si O Si O Si O O O O O O O Si Si O Si O Si Si Si O O O Si Si O Si O O O O Si O O Si O O O O O O Si O O O O O Si O Hf O O O O Hf Hf Hf O O O O O Hf O Hf O Hf O O O O Hf Hf O O Hf O O O Hf Hf Hf O O O O Hf O O Hf O O Hf Hf O O O O O O O O Hf O Hf O O O O Hf O O O Hf Hf O Hf O O Hf O Sn O Na O O O O Sn O O O Sn Na Sn Sn O O O O O Sn", "tags": "010111000101001111101011001110110110000000100001010000011011101101010011221212221111212121112222121211121222112221121122122111121112122122211212111111111111111111111", "positions_angstrom": [[4.548, 9.423, 6.24], [9.854, 3.46, 9.316], [1.286, 8.733, 8.849], [0.626, 2.521, 9.735], [1.949, 1.803, 14.337], [1.866, 7.17, 13.708], [8.358, 1.677, 8.41], [8.595, 7.397, 7.704], [8.01, 4.345, 7.515], [4.662, 5.608, 10.029], [7.079, 8.586, 5.75], [0.408, 1.404, 10.914], [4.397, 6.359, 8.627], [4.321, 5.8, 7.13], [3.181, 7.058, 14.662], [1.837, 0.224, 14.258], [8.916, 8.764, 9.818], [7.366, 4.879, 12.037], [7.46, 6.243, 11.234], [0.946, 1.65, 8.392], [9.322, 7.346, 9.145], [2.76, 8.645, 8.162], [6.026, 1.584, 9.649], [4.563, 9.529, 14.217], [8.089, 6.135, 5.524], [7.242, 4.876, 6.171], [7.857, 7.683, 11.971], [4.549, 2.44, 9.656], [0.567, 10.328, 15.177], [6.336, 0.711, 5.268], [4.223, 7.998, 13.799], [3.239, 5.799, 10.817], [6.229, 2.314, 7.308], [8.138, 3.602, 15.715], [0.806, 5.372, 11.866], [0.662, 1.818, 6.781], [0.393, 9.435, 6.174], [3.767, 2.085, 8.242], [6.037, 2.273, 5.71], [2.039, 2.406, 6.206], [8.977, 3.139, 7.979], [6.831, 1.205, 8.308], [0.604, 10.383, 11.457], [0.237, 0.528, 5.875], [6.647, 10.227, 7.687], [4.456, 2.57, 5.569], [3.451, 2.866, 6.825], [8.35, 9.106, 11.304], [1.895, 8.942, 5.732], [2.144, 4.65, 11.337], [9.952, 2.892, 6.696], [6.951, 3.549, 5.198], [3.434, 4.455, 7.107], [9.718, 8.455, 5.581], [8.378, 7.651, 6.116], [4.903, 4.018, 9.749], [1.81, 3.564, 10.134], [3.227, 8.516, 6.588], [7.161, 10.162, 11.207], [9.283, 5.264, 17.513], [1.646, 10.24, 12.704], [3.613, 6.975, 6.26], [4.172, 1.784, 11.078], [5.914, 6.404, 10.652], [6.135, 9.835, 6.19], [8.592, 6.185, 10.018], [0.512, 7.299, 9.026], [9.708, 9.743, 11.993], [0.296, 9.447, 7.787], [5.799, 5.492, 6.564], [7.004, 9.048, 16.155], [1.365, 9.467, 10.3], [1.821, 0.172, 21.965], [5.656, 8.926, 21.486], [9.565, 7.085, 19.677], [0.452, 0.175, 23.438], [9.517, 3.65, 19.436], [9.658, 1.921, 23.066], [1.82, 7.172, 21.964], [9.658, 8.92, 23.068], [1.281, 4.357, 14.854], [1.511, 1.993, 17.745], [3.96, 1.395, 18.537], [3.765, 5.553, 14.695], [5.701, 7.175, 23.444], [5.547, 8.728, 19.406], [8.512, 0.171, 23.494], [10.541, 5.448, 19.306], [2.933, 1.922, 21.682], [10.52, 8.776, 19.458], [1.534, 3.562, 19.854], [3.803, 9.146, 18.378], [0.453, 7.174, 23.439], [8.512, 3.672, 23.492], [4.405, 8.92, 23.069], [7.069, 7.172, 21.97], [9.096, 5.209, 13.955], [0.405, 5.427, 21.481], [5.567, 2.078, 19.415], [8.181, 1.922, 21.682], [9.189, 8.995, 17.931], [4.294, 7.07, 19.587], [8.131, 3.518, 17.855], [1.82, 3.672, 21.965], [2.53, 0.154, 18.021], [8.512, 7.171, 23.495], [5.701, 0.174, 23.443], [8.181, 5.423, 21.681], [4.195, 5.629, 17.624], [10.66, 1.95, 19.35], [8.183, 8.921, 21.682], [5.701, 3.674, 23.444], [4.405, 5.421, 23.07], [9.349, 1.788, 17.686], [2.936, 3.865, 12.467], [4.406, 1.92, 23.071], [2.79, 3.699, 18.184], [1.19, 8.95, 17.632], [0.406, 8.926, 21.482], [5.655, 5.426, 21.487], [1.581, 7.322, 19.777], [0.452, 3.673, 23.437], [3.26, 3.672, 23.492], [4.342, 3.79, 19.463], [6.529, 4.838, 17.516], [3.013, 3.482, 14.375], [3.648, 3.374, 16.393], [7.07, 0.171, 21.971], [6.618, 0.161, 19.833], [4.816, 10.351, 12.884], [6.803, 1.889, 17.867], [3.26, 0.171, 23.493], [2.852, 7.194, 18.117], [0.405, 1.926, 21.48], [2.934, 8.922, 21.678], [1.596, 0.163, 19.751], [9.657, 5.422, 23.067], [7.069, 3.672, 21.97], [5.654, 1.927, 21.486], [5.584, 5.469, 19.293], [9.475, 0.221, 19.724], [3.26, 7.171, 23.492], [8.097, 0.245, 18.223], [2.933, 5.422, 21.68], [10.111, 8.934, 16.17], [6.621, 5.567, 14.815], [2.879, 8.046, 11.796], [7.264, 2.143, 12.788], [3.207, 10.129, 14.936], [8.295, 10.051, 15.93], [10.089, 7.143, 15.348], [8.43, 5.85, 15.776], [5.252, 3.38, 14.407], [6.762, 7.167, 19.763], [6.882, 3.726, 19.792], [0.451, 5.785, 13.806], [10.418, 2.454, 15.585], [5.94, 1.072, 11.866], [7.174, 3.874, 13.771], [5.806, 9.538, 15.208], [1.645, 5.412, 18.008], [6.503, 9.373, 17.683], [2.97, 7.587, 16.141], [7.463, 7.545, 16.138], [5.17, 4.764, 15.988]]}, "run_times": ["melt and quench of 2 cells with the learned potential PET-MAD, 64 runs (165 atoms): 2,116 to 9,102 s each on 4 vCPUs (AMD EPYC, Intel Xeon).", "r²SCAN relaxation, 128 runs (165 atoms): 138 to 1,027 s each on 16 vCPUs (AMD EPYC, Intel Xeon).", "HSE06 single point, 4 runs (165 atoms): 750 to 912 s each on 16 vCPUs (Intel Xeon)."]}